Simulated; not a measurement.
{"formula": "Cs2W3O9(TeO3)", "space_group": "P6_3", "property": "the elastic constants, and the bulk, shear and Young's moduli", "method": {"name": "small strains, starting from the crystal as relaxed in revTPSS", "program": "VASP 6.6.1", "run_in": "revTPSS", "as_run": ["VASP strained the relaxed crystal, in revTPSS."], "by_quantity": ["bulk modulus: revTPSS, Hill's mean"], "in_general": "The cell is strained slightly along each independent direction, its atoms are relaxed, and the elastic constants are read from the stresses, in the ground state's own method and magnetic order. The moduli are Hill's means for a dense polycrystal at 0 K. They say how a perfect crystal gives at first, and nothing of when it yields or breaks. Our DFT code, VASP or ABINIT gives the forces and stresses, and our own scripts fit the constants to them. Outside our DFT code they also relax the atoms, and they correct VASP's stress for its cutoff."}, "notes": ["VASP strained the relaxed crystal, in revTPSS."], "caution": "Some of these results are doubtful; see the notes after them.", "values": {"bulk_modulus_in_GPa": 48, "shear_modulus_in_GPa": 25, "Young's_modulus_in_GPa": 64}, "structure": {"cell": {"a": 7.376, "c": 12.568}, "sites": [["Cs", "2b", "1/3", "2/3", 0], ["Cs", "2b", "1/3", "2/3", 0.3648], ["W", "6c", 0.1482, 0.3378, 0.6661], ["Te", "2a", 0, 0, 0.4303], ["O", "6c", 0.0906, 0.5484, 0.6302], ["O", "6c", 0.1213, 0.2469, 0.1743], ["O", "6c", 0.1265, 0.8641, 0.5022], ["O", "6c", 0.1936, 0.385, 0.8034]], "relaxed_in": "revTPSS", "starting_structure": "a measured one from the Crystallography Open Database"}, "notes_on_the_results": {"notes": ["Elastic constants in GPa (atoms relaxed under strains of about 1%, x along a and y in the plane of a and b): C₁₁ = 148, C₁₂ = 57.2, C₁₃ = 23.6, C₃₃ = 38.0, C₄₄ = 13.6.", "A polycrystal, by Hill's mean: bulk modulus 48.1 GPa, shear modulus 25.1 GPa, Young's modulus 64.1 GPa, Poisson's ratio 0.28. The crystal is so anisotropic that the mean is only a rough guide, since Reuss's and Voigt's bounds put the bulk modulus between 35.8 and 60.3 GPa and the shear modulus between 20.4 and 29.8 GPa."]}, "run_times": {"this_calculation": ["The learned potential PET-OMat, finite-difference Hessian to precondition DFT's relaxation, 5 runs (36 atoms): 9 to 34 s each on 4 vCPUs, summing to 1.9 min.", "VASP, revTPSS relaxation in a fixed cell for the elastic constants, 3 runs (36 atoms, 48 k-points): from 14 min (3 steps) to 17 min (4 steps) on 16 vCPUs (AMD EPYC), summing to 47 min.", "VASP, revTPSS relaxation in a fixed cell for the elastic constants, 2 runs (36 atoms, 48 k-points): 1.8 h (18 steps) and 2.1 h (22 steps) on 32 vCPUs (AMD EPYC).", "Together these used 139 vCPU-hours."]}}